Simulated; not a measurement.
{"formula": "Mg4Pd5Sb4", "space_group": "R3m", "property": "plasma frequency and Fermi velocity", "method": {"name": "r²SCAN", "program": "The DFT code and BoltzTraP2 26.3.1", "known_error": "In our tests on 28 metals, its plasma frequencies missed the measured ones by 13% in the median and were mostly too high, most of all in the magnets Fe and FeSn, at 1.7 and 2.6 times the measured."}, "notes": ["BoltzTraP2 interpolated the bands from 625 irreducible k-points. The sums over the Fermi surface are at 300 K, without spin–orbit coupling. The plasma frequency is Drude's, unscreened. All electrons are taken to have one mean free path λ, which isn't calculated. Correlations that make electrons heavier are left out."], "values": {"plasma_frequency_eV": 4.72, "rms_fermi_velocity_1e5_m_per_s": 6.82, "resistivity_times_mean_free_path_1e-16_ohm_m2": 15.7, "lowest_plasma_frequency_eV": 3.46, "highest_plasma_frequency_eV": 5.23, "resistivity_times_mean_free_path_along_best_axis_1e-16_ohm_m2": 12.8, "resistivity_times_mean_free_path_along_worst_axis_1e-16_ohm_m2": 28.2}, "structure": {"cell": {"a": 4.494, "c": 43.865}, "sites": [["Mg", "3a", 0, 0, 0], ["Mg", "3a", 0, 0, 0.2437], ["Mg", "3a", 0, 0, 0.4956], ["Mg", "3a", 0, 0, 0.7467], ["Pd", "3a", 0, 0, 0.0602], ["Pd", "3a", 0, 0, 0.3102], ["Pd", "3a", 0, 0, 0.5593], ["Pd", "3a", 0, 0, 0.8084], ["Pd", "3a", 0, 0, 0.9344], ["Sb", "3a", 0, 0, 0.1221], ["Sb", "3a", 0, 0, 0.3726], ["Sb", "3a", 0, 0, 0.6232], ["Sb", "3a", 0, 0, 0.87]], "relaxed_in": "r²SCAN", "starting_structure": "a calculated one from the Open Quantum Materials Database"}, "ground_state": {"method": "r²SCAN", "program": "dft", "energy_above_hull_meV_per_atom": 10, "magnetic_order": "none"}, "notes_on_the_results": {"notes": ["The plasma frequency is 5.23 eV in the ab plane and 3.46 along c, with a root mean square of 4.72. On their own k-mesh, these sums have 0.36 states per eV and atom at the Fermi level.", "The resistivity times λ is 12.8 × 10⁻¹⁶ Ω m² in the ab plane and 28.2 along c, with a harmonic mean of 15.7."]}, "run_times": {"this_property": ["r²SCAN single point with band energies, 7 runs (13 atoms, 196 k-points): from 15 s (bands at 48 k-points) to 71 s (bands at 320 k-points) on 16 vCPUs, summing to 5.2 min.", "BoltzTraP2, band interpolation and Boltzmann transport, 4 runs (13 atoms, 10 bands): from 8 s (104 irreducible k-points) to 10 s (625 irreducible k-points) on 4 vCPUs (AMD EPYC), summing to 37 s.", "Together these used 85 vCPU-minutes."]}}